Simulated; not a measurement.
{"guest": "Co", "face": "Ru(10-11)", "about": "Co in place of Ru, from the face inwards. That bears on whether it gathers at the face of a growing film of Ru, or is buried in it. The face was cut from the crystal with a = 2.71, c = 4.28 Å.", "method": "Plane-wave PAW DFT in VASP 6.6.1, with its usual datasets at 450 eV. rev-vdW-DF2 made the structures, from the proposals of the learned potential PET-MAD. RPBE, BEEF-vdW and r²SCAN+rVV10 are single points on those, with all lengths scaled to each one's own lattice. The face is an ideal one, in a small cell with no other defect, and energies are electronic unless they say otherwise. The slab is Ru60, 10.5 Å thick with its lowest 20 atoms held, in a cell of 0.66 nm² by 24.1 Å. Its k-mesh is 3×3 for structures and 4×4 shifted for energies, which are extrapolated from a Gaussian smearing of 0.2 eV, and have a dipole correction. The guest's runs have spin, starting with a moment on the guest or from another method's orbitals, and rev-vdW-DF2's nonlocal term has its form for spin. Against rev-vdW-DF2's, lengths are +0.9% in RPBE, +0.8% in BEEF-vdW, -0.3% in r²SCAN+rVV10. The guest is counted from ferromagnetic solid Co, and the atom that it replaces from solid Ru.", "search": "One Ru atom was replaced in each of 4 of its planes. At each site, PET-MAD relaxed 32 starts up to 1.5 Å off the site, and DFT the lowest one or two that stayed within 2.4 Å of it and left the other atoms on theirs. Any structure in which whole planes of the film had slid was set aside, even if lower, since these values are for the unfaulted film. The guest may be lower between the atoms, on top of the face, or where a neighbour has filled the site, none of which is sought here, and nor is any barrier.", "known_errors": ["Our check against measurements, mostly quoted ones, had only lone atoms in pure metals, with no halogen and only two on a lattice site. It added the interstitials' zero-point energies. For the deepest H's energy against the enthalpy of solution in the bulk, in 14 cases (H), rev-vdW-DF2 was off by a mean 0.11 eV (24% of their mean size), and by 21% in the changes between them, which met our mark. The first figure is 42% in RPBE, 52% in BEEF-vdW and 23% in r²SCAN+rVV10. For the face's state against the deepest, beside the enthalpy of segregation, in 15 cases (C, S, Si and H), rev-vdW-DF2 was off by a mean 0.29 eV (23% of their mean size), and by 56% in the changes between them, which missed our mark. The first figure is 25% in RPBE, 25% in BEEF-vdW and 30% in r²SCAN+rVV10. Those on a lattice site were off by 0.70 eV (50%) and 0.75 eV (79%), against measurements that we had marked beforehand as weak.", "In random samples, the differences between a case's states and tops moved by a mean 0.01 eV (1% of their mean size) and at most 0.10 eV, in 174 cases, with two more k-points each way in rev-vdW-DF2. Lone atoms' formation energies then moved by a mean 0.01 eV (1% of their mean size) and at most 0.14 eV, in 171 cases. The Bader charges' grid wasn't tested.", "Our DFT code, a second code with its own datasets, differed on the energies between states and tops by a mean 0.02 eV (1% of their mean size) and at most 0.14 eV, in 122 cases, and in r²SCAN+rVV10 by a mean 0.02 eV (1% of their mean size) and at most 0.15 eV, in 122 cases. It didn't repeat the formation energies.", "On lattice sites, a larger slab moved those differences in rev-vdW-DF2 by a mean 0.11 eV (13% of their mean size) and at most 0.53 eV, in 18 cases, and the formation energies by a mean 0.09 eV (5% of their mean size) and at most 0.59 eV, in 20 cases.", "Between the atoms, a larger slab moved those differences in rev-vdW-DF2 by a mean 0.08 eV (4% of their mean size) and at most 0.37 eV, in 9 cases, and the formation energies by a mean 0.05 eV (4% of their mean size) and at most 0.20 eV, in 9 cases.", "With three times the starts, on the same potential, 1 of 119 states and 1 of 15 tops were new or over 0.05 eV lower."], "sites": [{"site_under_the_outermost_atoms_Å": 0.0, "the_guest_lies": "in the site", "formation_energy_eV": {"rev-vdW-DF2": 0.03, "RPBE": 0.03, "BEEF-vdW": 0.05, "r²SCAN+rVV10": 0.09, "range": "0.06 eV, of values near zero", "signs": "too near zero to tell"}, "energy_over_that_at_4.4_Å_eV": {"rev-vdW-DF2": -0.34, "RPBE": -0.34, "BEEF-vdW": -0.35, "r²SCAN+rVV10": -0.48, "range": "0.14 eV, 37% of their mean size", "signs": "agree"}, "in_rev-vdW-DF2": {"move_off_the_site_Å": 0.09, "height_over_the_clean_face's_outermost_atoms_Å": -0.09, "nearest_neighbours_Å": {"Ru": [2.47, 2.57, 2.57, 2.57, 2.57, 2.65, 2.69, 2.69]}, "bader_charge_e": 0.08, "largest_move_of_a_film_atom_Å": 0.04, "change_of_the_cell's_moment_μB": 1.0, "it_and_its_neighbours_Å": "Co 0.00 0.00 -0.09; Ru -0.66 -0.92 -2.29; Ru -0.44 1.70 -1.97; Ru 1.75 0.12 -1.97; Ru -2.36 -1.00 -0.30; Ru -0.20 -2.56 -0.30; Ru 1.54 2.15 -0.29; Ru 2.18 -1.57 -0.01; Ru -2.18 1.57 -0.01"}}, {"site_under_the_outermost_atoms_Å": 0.3, "the_guest_lies": "in the site", "formation_energy_eV": {"rev-vdW-DF2": 0.06, "RPBE": 0.06, "BEEF-vdW": 0.08, "r²SCAN+rVV10": 0.14, "range": "0.08 eV, of values near zero", "signs": "agree"}, "energy_over_that_at_4.4_Å_eV": {"rev-vdW-DF2": -0.31, "RPBE": -0.31, "BEEF-vdW": -0.32, "r²SCAN+rVV10": -0.43, "range": "0.12 eV, 35% of their mean size", "signs": "agree"}, "in_rev-vdW-DF2": {"move_off_the_site_Å": 0.1, "height_over_the_clean_face's_outermost_atoms_Å": -0.4, "nearest_neighbours_Å": {"Ru": [2.56, 2.56, 2.57, 2.57, 2.58, 2.58, 2.67, 2.68, 2.68]}, "bader_charge_e": 0.07, "largest_move_of_a_film_atom_Å": 0.05, "change_of_the_cell's_moment_μB": 0.9, "it_and_its_neighbours_Å": "Co 0.00 0.00 -0.40; Ru 0.19 -2.03 -1.95; Ru -1.99 -0.46 -1.95; Ru 1.73 0.11 -2.29; Ru -0.45 1.68 -2.29; Ru 0.22 2.55 -0.01; Ru 2.35 1.01 -0.01; Ru -1.54 -2.15 -0.01; Ru -2.17 1.57 -0.30; Ru 2.18 -1.56 -0.30"}}, {"site_under_the_outermost_atoms_Å": 2.3, "the_guest_lies": "in the site", "formation_energy_eV": {"rev-vdW-DF2": 0.43, "RPBE": 0.44, "BEEF-vdW": 0.47, "r²SCAN+rVV10": 0.62, "range": "0.19 eV, 39% of their mean size", "signs": "agree"}, "energy_over_that_at_4.4_Å_eV": {"rev-vdW-DF2": 0.06, "RPBE": 0.07, "BEEF-vdW": 0.06, "r²SCAN+rVV10": 0.05, "range": "0.02 eV, of values near zero", "signs": "agree"}, "in_rev-vdW-DF2": {"move_off_the_site_Å": 0.02, "height_over_the_clean_face's_outermost_atoms_Å": -2.29, "nearest_neighbours_Å": {"Ru": [2.49, 2.6, 2.6, 2.62, 2.62, 2.63, 2.63, 2.64, 2.7, 2.7, 2.72, 2.72]}, "bader_charge_e": 0.11, "largest_move_of_a_film_atom_Å": 0.07, "change_of_the_cell's_moment_μB": 0.0, "it_and_its_neighbours_Å": "Co 0.00 0.00 -2.29; Ru 0.64 0.89 -0.06; Ru -1.71 -0.11 -0.35; Ru 0.44 -1.66 -0.35; Ru 0.21 2.59 -1.96; Ru 2.39 1.02 -1.96; Ru -1.95 -0.42 -4.02; Ru 0.22 -1.98 -4.02; Ru -1.53 -2.13 -1.99; Ru -2.20 1.58 -2.30; Ru 2.19 -1.58 -2.30; Ru 1.76 0.13 -4.37; Ru -0.43 1.71 -4.37"}}, {"site_under_the_outermost_atoms_Å": 4.4, "the_guest_lies": "in the site", "formation_energy_eV": {"rev-vdW-DF2": 0.37, "RPBE": 0.37, "BEEF-vdW": 0.4, "r²SCAN+rVV10": 0.57, "range": "0.20 eV, 47% of their mean size", "signs": "agree"}, "in_rev-vdW-DF2": {"move_off_the_site_Å": 0.02, "height_over_the_clean_face's_outermost_atoms_Å": -4.39, "nearest_neighbours_Å": {"Ru": [2.61, 2.61, 2.63, 2.63, 2.63, 2.63, 2.68, 2.68, 2.69, 2.69, 2.72, 2.73]}, "bader_charge_e": 0.07, "largest_move_of_a_film_atom_Å": 0.05, "change_of_the_cell's_moment_μB": 0.0, "it_and_its_neighbours_Å": "Co 0.00 0.00 -4.39; Ru -1.96 -0.43 -6.07; Ru 0.21 -1.99 -6.07; Ru 0.22 2.60 -4.04; Ru 2.39 1.03 -4.03; Ru 0.65 0.90 -2.00; Ru -1.53 -2.12 -4.05; Ru 1.75 0.12 -6.41; Ru -0.44 1.70 -6.41; Ru -2.19 1.57 -4.38; Ru 2.18 -1.58 -4.38; Ru 0.43 -1.71 -2.31; Ru -1.76 -0.13 -2.31"}}], "doubts": ["Some of these results are doubtful; see the notes after them."], "notes_on_the_results": {"doubts": ["The state at 2.3 Å has a moment in r²SCAN+rVV10 that differs from rev-vdW-DF2's by over 0.8 μB, so that method's structure may differ too.", "The state at 2.3 Å has almost no net moment in rev-vdW-DF2, and a second start, from scratch, found no lower state.", "The state at 4.4 Å has a moment in r²SCAN+rVV10 that differs from rev-vdW-DF2's by over 0.8 μB, so that method's structure may differ too.", "The state at 4.4 Å has almost no net moment in rev-vdW-DF2, and a second start, from scratch, found no lower state."]}, "run_times": ["rev-vdW-DF2 single points on a crystal at several volumes in VASP, 2 runs (2 atoms): 370 to 432 s each on 16 vCPUs (AMD EPYC).", "RPBE single points on a crystal at several volumes in VASP, 2 runs (2 atoms): 45 to 76 s each on 16 vCPUs (AMD EPYC).", "BEEF-vdW single points on a crystal at several volumes in VASP, 2 runs (2 atoms): 384 to 399 s each on 16 vCPUs (AMD EPYC).", "r²SCAN+rVV10 single points on a crystal at several volumes in VASP, 2 runs (2 atoms): 132 to 214 s each on 16 vCPUs (AMD EPYC).", "a search with the learned potential PET-MAD, 5 runs (60 atoms): 32 to 68 s each on 16 vCPUs (AMD EPYC, Intel Xeon).", "rev-vdW-DF2 relaxation of a slab in VASP, with the learned potential PET-MAD choosing the steps, 6 runs (60 atoms): 1,399 to 4,952 s each on 16 vCPUs (AMD EPYC, Intel Xeon).", "rev-vdW-DF2 single point on a slab in VASP, with Bader's charges by critic2, 5 runs (60 atoms): 1,082 to 3,441 s each on 16 vCPUs (AMD EPYC, Intel Xeon).", "RPBE, BEEF-vdW and r²SCAN+rVV10 single points on a slab in VASP, 5 runs (60 atoms): 4,586 to 15,913 s each on 16 vCPUs (AMD EPYC, Intel Xeon).", "rev-vdW-DF2 test for spin in VASP (60 atoms): 2,128 s on 16 vCPUs (Intel Xeon).", "rev-vdW-DF2 single point on a slab in VASP, as a second start for a guest's moment, 2 runs (60 atoms): 2,589 to 3,190 s each on 32 vCPUs (AMD EPYC, Intel Xeon).", "r²SCAN+rVV10 single point on a slab in VASP, as a second start for a guest's moment (60 atoms): 13,618 s on 32 vCPUs (AMD EPYC)."]}